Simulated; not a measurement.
{"formula": "Na3CoGa3O8", "space_group": "R-3m", "property": "band gap", "method": {"name": "HSE06, without phonons or spin–orbit coupling", "program": "dft", "known_error": "In our tests on 44 magnetic insulators of 3d metals, HSE06 missed the measured gap, mostly an edge of absorption, by 0.7 eV on average, and was usually too wide."}, "notes": ["The least direct gap is taken within one spin.", "Excitations within a partly filled d shell can absorb light far below this gap.", "Coordinates of k are in the reciprocal axes of the conventional cell.", "The remaining notes are on the crystal's structure and ground state.", "r²SCAN+U can choose the wrong magnetic order, or give one to a crystal that really has none."], "caution": "The crystal's structure or ground state is in some doubt; see the notes after the results.", "structure": {"cell": {"a": 5.863, "c": 16.106}, "sites": [["Na", "9d", 0.5, 0, 0.5], ["Co", "3a", 0, 0, 0], ["Ga", "9e", 0.5, 0, 0], ["O", "6c", 0, 0, 0.2684], ["O", "18h", 0.1592, 0.8408, 0.0625]], "relaxed_in": "r²SCAN+U (U = 2.3 eV on Co)", "starting_structure": "a calculated one from the Alexandria database"}, "values": {"band_gap_eV": 2.94, "gap_type": "between opposite spins", "valence_top_at": "zone-boundary point k = (0, 0, 1.5)", "conduction_bottom_at": "zone-boundary point k = (0, 0.5, 1)", "least_direct_gap_eV": 3.12, "least_direct_gap_at": "Γ", "sizes_of_the_largest_moments_within_atomic_spheres_μB": {"Co": 1.08}}, "ground_state": {"method": "r²SCAN+U", "program": "dft", "energy_above_hull_meV_per_atom": 17, "band_gap_eV": 1.73, "magnetic_order": "ferromagnetic", "kind_of_order_is_decided_in_this_method": false}, "notes_on_the_results": {"notes": ["The valence top is in the minority spin, and the conduction bottom in the other.", "The remaining notes are on the crystal's structure and ground state.", "The magnetic order is undecided, since the lowest states are too close to rank with confidence.", "The gap depends on the order: in r²SCAN+U and on the same k-points, another state, with opposed spins and no net moment, has a gap that is 0.18 eV wider."]}, "run_times": {"this_property": ["HSE06 single point with band energies (15 atoms, 50 k-points, bands at 3 k-points, spin-polarised): 52 s on 16 vCPUs (Intel Xeon)."]}}